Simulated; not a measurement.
{"formula": "Ag2HgGeO4", "space_group": "Fmm2", "property": "vacancy", "of": {"defect": "O vacancy", "charge": 0}, "method": {"name": "r²SCAN supercell, relaxed in a fixed cell", "program": "dft", "known_error": "In 25 pure metals the vacancy's energy was 0.3 eV from the measured one on average and up to 1.1 eV off, and O's in twelve oxides 0.8 eV and up to 1.9; no alloy or metallic compound was checked, and of magnetic compounds only two oxides, whose O vacancies were 0.3 and 0.9 eV too high."}, "notes": ["An element's sites are numbered in the order in which the structure lists them.", "The values leave out spin–orbit coupling.", "The remaining notes are on the crystal's structure and ground state.", "r²SCAN puts Cu's and Ag's filled d levels too high, so such a compound's gap is typically 0.8 to 1.5 eV too narrow, and can close."], "values": {"formation_energy_with_its_atom_put_in_its_element_eV": null, "element_as": null, "change_of_net_moment_muB": null}, "structure": {"cell": {"a": 6.661, "b": 6.844, "c": 10.677}, "sites": [["Ag", "8b", 0.25, 0.25, 0], ["Hg", "4a", 0, 0, 0.2181], ["Ge", "4a", 0, 0, 0.7631], ["O", "8c", 0, 0.201, 0.658], ["O", "8d", 0.2179, 0, 0.8548]], "relaxed_in": "r²SCAN", "starting_structure": "a calculated one from the Alexandria database"}, "ground_state": {"method": "r²SCAN", "program": "dft", "energy_above_hull_meV_per_atom": 72, "magnetic_order": "none"}, "notes_on_the_results": {"notes": ["Its energy isn't settled. Of the 15 atoms over 5.2 Å away, it moves 2 by more than the 0.5 Å that is allowed. The largest such move is Ag's 0.93 Å, so the supercell may be too small for it, or the crystal unstable. The crystal itself has a lower form, into which the defect lets it relax. With the atom put back, the supercell of 48 atoms relaxes to 9 meV per atom under the crystal, or 0.42 eV in all. There Hg has moved furthest, by 1.05 Å, and to within 0.1 Å the space group is P1. In a metal, so small a gain may come from the sampling of k-points. In a supercell of 48 atoms that repeats every 9.3 Å, the calculation gave 1.59 eV for the vacancy on O2, against O₂ molecules. The vacancy is set against the supercell relaxed without it, which lies 0.42 eV under the undistorted crystal. A lone vacancy's energy in this crystal may be very different, so nothing here counts as a value. A learned potential (PET-OMat) finds the crystal itself ready to distort, as DFT does, so DFT started from the undistorted crystal. Other minima weren't looked for, and one may be lower."]}, "run_times": {"this_property": ["The learned potential PET-OMat, relaxations of a supercell with a vacancy (47 atoms, 2 defect positions): 1.9 min on 16 vCPUs (AMD EPYC).", "r²SCAN relaxation in a fixed cell, 3 runs (24 k-points): from 1.7 min (48 atoms, 9 steps) to 2.4 min (47 atoms, 15 steps) on 16 vCPUs (AMD EPYC), summing to 6.4 min.", "r²SCAN single point, 6 runs: from 20 s (8 atoms, 144 k-points) to 6.9 min (47 atoms, 24 k-points, spin-polarised) on 4 vCPUs, summing to 17 min.", "r²SCAN single point, 2 runs (47 atoms, 192 k-points): 5.3 to 6.3 min each on 16 vCPUs.", "r²SCAN single point (48 atoms, 192 k-points): 8 s on one H100 GPU.", "Together these used 6.4 vCPU-hours and 8 s of an H100.", "Its runs, timed or not, include those on the perfect crystal, but not any shared ones behind its element's energy."]}}